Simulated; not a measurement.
{"formula": "Cu3Ag2Au3", "space_group": "Immm", "property": "relaxed structure and formation energy", "method": {"name": "r²SCAN", "program": "dft", "known_error": "On alloys and other crystals with few anions or none in our tests, it missed measured formation enthalpies by 0.05 eV per atom and volumes by 1.5% on average. Its competing phases and elements may have used any of our builds. Put on one zero, their energies agreed within 0.13 meV per atom in nine of ten, but about one magnetic run in fifty ended in another state."}, "notes": ["A learned potential took the relaxation's first steps, and DFT finished it. No distortion of lower symmetry was looked for, except any that an order of spins or orbitals brings, so the crystal may be unstable against one.", "The values with spin–orbit coupling rest on a further run, with no atom moved. All the others leave it out.", "The hull is built from a list of measured and predicted phases of these elements, in the same method. Most of those were relaxed by a learned potential and then loosely by DFT, which in a few left the potential's cell as it was.", "In our tests the cohesive energies of 22 transition metals missed by 0.4 eV per atom on average, and a compound carries its elements' errors in proportion.", "The states at the Fermi level are averaged over about 0.1 eV.", "A label such as Cu1 counts that element's sites, in the structure's order.", "The formation energy is relative to fcc Cu, fcc Ag and fcc Au.", "Our list of phases has no other structure of this formula, so none was compared."], "values": {"formation_energy_eV_per_atom": -0.017, "energy_above_hull_meV_per_atom": 43, "cohesive_energy_eV_per_atom": 3.48, "band_gap_eV": 0.0, "states_at_fermi_level_per_eV_per_atom": 0.27, "unenhanced_sommerfeld_coefficient_mJ_per_K2_per_mol_of_atoms": 0.64, "density_g_per_cm3": 13.58, "volume_Å3_per_atom": 15.24, "magnetic_order": "none", "formation_energy_with_spin_orbit_eV_per_atom": -0.025, "band_gap_with_spin_orbit_eV": 0.0, "states_at_fermi_level_with_spin_orbit_per_eV_per_atom": 0.28, "dimensions_of_bonding": 3, "is_polar": false, "nearest_neighbours_Å": {"Cu–Au": 2.68, "Cu–Ag": 2.72}, "neighbours": {"Cu1": "8 Au (4 at 2.68 and 4 at 2.72 Å) and 4 Cu at 2.86 Å [cuboctahedron]", "Cu2": "6 Au (2 at 2.68 and 4 at 2.72 Å), 4 Ag (2 at 2.72 and 2 at 3.05 Å) and 2 Cu at 2.86 Å [cuboctahedron]", "Ag": "4 Cu (2 at 2.72 and 2 at 3.05 Å), 4 Ag at 2.73 Å and 4 Au (2 at 2.88 and 2 at 2.90 Å) [cuboctahedron]", "Au1": "8 Cu (4 at 2.68 and 4 at 2.72 Å) and 4 Au at 2.86 Å [cuboctahedron]", "Au2": "6 Cu (2 at 2.68 and 4 at 2.72 Å), 2 Au at 2.86 Å and 4 Ag (2 at 2.88 and 2 at 2.90 Å) [cuboctahedron]"}, "lowest_mixture_of_other_formulas": [{"formula": "AgAu", "space_group": "P4/mmm", "share_of_atoms": 0.5, "formation_energy_eV_per_atom": -0.079, "structure_is_by_analogy": true}, {"formula": "Cu3Au", "space_group": "Pm-3m", "share_of_atoms": 0.5, "formation_energy_eV_per_atom": -0.041, "structure_is_from": "the Materials Project"}], "energy_above_that_mixture_meV_per_atom": 43}, "structure": {"cell": {"a": 3.585, "b": 4.104, "c": 16.575}, "sites": [["Cu", "2a", 0, 0, 0], ["Cu", "4j", 0.5, 0, 0.3799], ["Ag", "4i", 0, 0, 0.2562], ["Au", "2c", 0.5, 0.5, 0], ["Au", "4j", 0.5, 0, 0.1205]], "relaxed_in": "r²SCAN", "before_relaxation": {"source": "a calculated one from the Alexandria database", "space_group": "Immm", "cell": {"a": 3.755, "b": 4.099, "c": 16.471}, "sites": [["Cu", "2a", 0, 0, 0], ["Cu", "4j", 0.5, 0, 0.3795], ["Ag", "4i", 0, 0, 0.2541], ["Au", "2c", 0.5, 0.5, 0], ["Au", "4j", 0.5, 0, 0.1206]]}}, "notes_on_the_results": {"notes": ["No lower state came from starting with parallel spins."]}, "run_times": {"relaxation_and_ground_state": ["The learned potential PET-MAD, first guess at the structure, which DFT may not use (8 atoms): 21 s on 4 vCPUs (AMD EPYC).", "r²SCAN single point, 5 runs (8 atoms): from 5 s (64 k-points, spin-polarised) to 12 s (720 k-points) on 4 vCPUs (AMD EPYC), summing to 42 s.", "r²SCAN relaxation, 2 runs (8 atoms, 6 steps): 8 s (320 k-points) and 16 s (720 k-points) on 16 vCPUs (Intel Xeon).", "r²SCAN single point with band energies (8 atoms, 384 k-points, bands at 296 k-points): 14 s on 16 vCPUs (Intel Xeon).", "r²SCAN single point with density of states (8 atoms, 200 k-points, 1,600-point k-mesh for the density of states): 13 s on 16 vCPUs (Intel Xeon).", "r²SCAN+SOC single point with density of states (8 atoms, 200 k-points, 1,600-point k-mesh for the density of states): 41 s on 16 vCPUs (Intel Xeon).", "Together these used 29 vCPU-minutes."]}}